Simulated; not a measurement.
{"formula": "In4Ga2Bi", "space_group": "Cmmm", "property": "relaxed structure and formation energy", "method": {"name": "r²SCAN", "program": "dft", "known_error": "On alloys and other crystals with few anions or none in our tests, it missed measured formation enthalpies by 0.05 eV per atom and volumes by 1.5% on average. Its competing phases and elements may have used any of our builds. Put on one zero, their energies agreed within 0.13 meV per atom in nine of ten, but about one magnetic run in fifty ended in another state."}, "notes": ["The hull is built from a list of measured and predicted phases of these elements, in the same method. Most of those were relaxed by a learned potential and then loosely by DFT, which in a few left the potential's cell as it was.", "Without spin–orbit coupling, which lowers free atoms of Tl, Pb, Bi and Po, the cohesive energy is too high.", "The states at the Fermi level are averaged over about 0.1 eV.", "A label such as In1 counts that element's sites, in the structure's order.", "The formation energy is relative to tetragonal In, α-Ga and rhombohedral Bi.", "Our list of phases has no other structure of this formula, so none was compared."], "caution": "Some of these results are doubtful; see the notes after them.", "values": {"formation_energy_eV_per_atom": 0.062, "energy_above_hull_meV_per_atom": 95, "cohesive_energy_eV_per_atom": 2.45, "band_gap_eV": 0.0, "states_at_fermi_level_per_eV_per_atom": 0.43, "unenhanced_sommerfeld_coefficient_mJ_per_K2_per_mol_of_atoms": 1.0, "density_g_per_cm3": 7.51, "volume_Å3_per_atom": 25.53, "magnetic_order": "none", "formation_energy_with_spin_orbit_eV_per_atom": 0.06, "band_gap_with_spin_orbit_eV": 0.0, "states_at_fermi_level_with_spin_orbit_per_eV_per_atom": 0.45, "dimensions_of_bonding": 3, "is_polar": false, "nearest_neighbours_Å": {"Ga–Ga": 2.61, "In–Ga": 2.81, "In–Bi": 3.33}, "neighbours": {"In1": "1 Ga at 2.81 Å, 5 In (1 at 3.13 and 4 at 3.54 Å) and 4 Bi at 3.33 Å", "In2": "6 Ga (4 at 3.05 and 2 at 3.22 Å), 1 Bi at 3.54 Å and 4 In at 3.54 Å", "Ga": "2 Ga at 2.61 Å and 7 In (1 at 2.81, 4 at 3.05 and 2 at 3.22 Å)", "Bi": "10 In (8 at 3.33 and 2 at 3.54 Å)"}, "lowest_mixture_of_other_formulas": [{"formula": "In", "space_group": "Cmce", "share_of_atoms": 0.429, "formation_energy_eV_per_atom": -0.019, "lies_below_the_elements_reference": true, "structure_is_by_analogy": true}, {"formula": "InBi", "space_group": "F-43m", "share_of_atoms": 0.286, "formation_energy_eV_per_atom": -0.087, "structure_is_from": "the Materials Project"}, {"formula": "Ga", "share_of_atoms": 0.286}], "energy_above_that_mixture_meV_per_atom": 95}, "structure": {"cell": {"a": 4.112, "b": 20.715, "c": 4.196}, "sites": [["In", "4i", 0, 0.0754, 0], ["In", "4j", 0, 0.329, 0.5], ["Ga", "4i", 0, 0.2113, 0], ["Bi", "2c", 0.5, 0, 0.5]], "relaxed_in": "r²SCAN", "before_relaxation": {"source": "a calculated one from the Alexandria database", "space_group": "Cmmm", "cell": {"a": 3.438, "b": 23.164, "c": 4.67}, "sites": [["In", "4i", 0, 0.0764, 0], ["In", "4j", 0, 0.334, 0.5], ["Ga", "4i", 0, 0.2046, 0], ["Bi", "2c", 0.5, 0, 0.5]]}}, "notes_on_the_results": {"notes": ["DFT reaches this structure both by itself and after a learned potential has taken the relaxation's first steps. No distortion of lower symmetry was looked for, except any that an order of spins or orbitals brings, so the crystal may be unstable against one.", "The values with spin–orbit coupling rest on a further run, with no atom moved. All the others leave it out. The coupling's change in the states at the Fermi level is only rough, above all near a band's edge, since its tetrahedra aren't corrected for the bands' curvature.", "In a separate calculation of its elastic constants at 0 K, a strain lowered the structure's energy, so it came out mechanically unstable. These values are for it undistorted.", "The crystal's relaxation moved far from the starting structure.", "The InBi in the mixture lies 63 meV per atom below a measured form, which is in space group P4/nmm (COD 9008957).", "No moments survive from a start with parallel spins."]}, "run_times": {"relaxation_and_ground_state": ["The learned potential PET-MAD, first guess at the structure, which DFT may not use (7 atoms): 15 s on 4 vCPUs (AMD EPYC).", "r²SCAN single point, 5 runs (7 atoms): from 9 s (243 k-points, light settings) to 18 s (480 k-points) on 4 vCPUs (AMD EPYC), summing to 65 s.", "r²SCAN relaxation, 4 runs (7 atoms): from 11 s (280 k-points, 7 steps) to 22 s (288 k-points, 18 steps) on 16 vCPUs (AMD EPYC), summing to 59 s.", "r²SCAN relaxation, 2 runs (7 atoms): 25 s (100 k-points, 12 steps) and 28 s (80 k-points, 10 steps) on 4 vCPUs (AMD EPYC).", "r²SCAN single point with band energies (7 atoms, 240 k-points, bands at 254 k-points): 12 s on 16 vCPUs (AMD EPYC).", "r²SCAN single point with density of states (7 atoms, 100 k-points, 800-point k-mesh for the density of states): 21 s on 4 vCPUs (AMD EPYC).", "r²SCAN+SOC single point with density of states (7 atoms, 100 k-points, 800-point k-mesh for the density of states): 21 s on 16 vCPUs (AMD EPYC).", "Together these used 35 vCPU-minutes."]}}